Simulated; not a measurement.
{"formula": "Ba2ZrVO6", "space_group": "I4/mmm", "property": "surface energy and band edges", "of": {"face": "(1 1 0)", "terminations": ["Ba2O2, with ZrVO4 at 2.05 Å beneath it as cut", "ZrVO4, with Ba2O2 at 2.05 Å beneath it as cut"]}, "method": {"name": "r²SCAN+U (U = 1 eV on V) on a slab, with HSE06 for the band edges that are marked so", "program": "dft", "known_error": "Magnets with a gap are untested, and on ten faces of other crystals ionisation energies were on average 0.8 eV too low in r²SCAN and 0.4 eV off in HSE06, and up to 1.7 and 1.1 too low. No slab in those tests had a U."}, "notes": ["The slab was started in the crystal's magnetic order, and no other was tried at the face.", "The band edges are the crystal's own, and leave out the face's states in the gap, which either side may hold.", "The moments are sizes, for each element's outermost atoms, however deep those lie. Each is within a sphere whose radius is about 0.4 of its atom's shortest bond, so a change in that bond at the face changes the value by that alone.", "The cut breaks 24.3 Ba–O (2.87 to 2.91 Å), 3.0 V–O (2.01 Å) and 3.0 Zr–O (2.09 Å) bonds per nm², for the two new faces together.", "The slab's two sides differ, so its energy and stress are their means, and any pair of numbers is in the order of the terminations.", "In the slab's middle, the orbitals that have a U started from the crystal's own filling. Near its faces they went on from a thinner slab's, which had started from that too. The free atoms were slightly shaken. The outer ions' other fillings weren't searched, and one may lie lower.", "The slab is bare and stoichiometric. A learned potential (PET-OMat) chose its cut and starting positions, from which r²SCAN+U relaxed it, with its middle held. A reconstruction may have been missed.", "The remaining notes are on the crystal's structure and ground state.", "r²SCAN+U can choose the wrong magnetic order, or give one to a crystal that really has none.", "A U can give moments to a compound with one d electron that really has none, as it does the metal SrVO₃, and VO₂, whose ions really pair."], "caution": "Some of these results are doubtful; see the notes after them.", "values": {"mean_surface_energy_J_per_m2": 1.12, "ionisation_energy_eV": [2.31, 5.18], "electron_affinity_eV": [1.51, 4.38], "ionisation_energy_hse06_eV": [3.24, 6.17], "electron_affinity_hse06_eV": [0.99, 3.91], "filled_surface_states_above_valence_top_eV": 0.34, "mean_tensile_surface_stress_averaged_over_directions_N_per_m": 2.1, "outer_atoms_move_out_from_slab_middle_A": [{"O": -0.01, "Ba": -0.09}, {"O": {"least": -0.09, "greatest": 0.03}, "Zr": -0.06, "V": -0.16}], "moment_within_spheres_of_topmost_atoms_μB": [{"V": 0.78}, {"V": 0.78}], "their_moment_within_spheres_in_the_crystal_μB": [{"V": 0.78}, {"V": 0.78}]}, "structure": {"cell": {"a": 5.806, "c": 8.027}, "sites": [["Ba", "4d", 0, 0.5, 0.25], ["Zr", "2a", 0, 0, 0], ["V", "2b", 0, 0, 0.5], ["O", "4e", 0, 0, 0.2663], ["O", "8h", 0.2547, 0.2547, 0]], "relaxed_in": "r²SCAN+U (U = 1 eV on V)", "starting_structure": "a calculated one from the Alexandria database", "slab": {"atoms": 60, "thickness_A": 24.6, "surface_cell": {"a": 5.74, "b": 5.74, "gamma": 88.7}}}, "ground_state": {"method": "r²SCAN+U", "program": "dft", "energy_above_hull_meV_per_atom": 38, "magnetic_order": "antiferromagnetic"}, "notes_on_the_results": {"notes": ["Those differ slightly, which adds to the error of any difference between the runs, and can by itself fail a check.", "In HSE06 the crystal and the slab may have their open shells in different states, so its band edges are less sure.", "The remaining notes are on the crystal's structure and ground state.", "The lowest calculated mixture of competing phases rests on the fitted energy of V, with which that metal's compounds are usually off by 0.1 eV for each of its atoms, and seldom by over 0.3. Alloys and other metal-rich compounds of V are left out in r²SCAN+U, and one of them might lower the mixture."]}, "run_times": {"this_property": ["The learned potential PET-OMat, first guess at the structure, which DFT may not use (20 atoms): 8 s on 4 vCPUs (AMD EPYC).", "The learned potential PET-OMat, screening and relaxations of candidate slabs, 5 runs: from 83 s (at most 96 atoms, 1 face) to 18 min (at most 200 atoms, 5 faces) on 16 vCPUs (AMD EPYC), summing to 26 min.", "r²SCAN+U single point, 11 runs (spin-polarised): from 8 s (20 atoms, 5×5×5 k-mesh) to 9.3 min (100 atoms, 15 k-points, cell with vacuum) on 16 vCPUs (AMD EPYC), summing to 27 min.", "r²SCAN+U single point (100 atoms, 60 k-points, spin-polarised, cell with vacuum): 13 min on 32 vCPUs (AMD EPYC).", "r²SCAN+U relaxation in a fixed cell, 8 runs (spin-polarised): from 81 s (20 atoms, 120 k-points, 6 steps) to 16 min (60 atoms, 28 k-points, cell with vacuum, 14 steps) on 16 vCPUs, summing to 43 min.", "r²SCAN+U single point with band energies (60 atoms, 25 k-points, bands at 38 k-points, spin-polarised, cell with vacuum): 3.4 min on 16 vCPUs (AMD EPYC).", "r²SCAN+U single point with band energies, 2 runs (20 atoms, bands at 1 k-point, spin-polarised): 16 s (32 k-points) and 25 s (64 k-points) on 4 vCPUs (Intel Xeon).", "HSE06 single point with band energies (20 atoms, 32 k-points, bands at 2 k-points, spin-polarised): 50 s on 16 vCPUs (AMD EPYC).", "HSE06 single point (40 atoms, 9 k-points, spin-polarised, cell with vacuum): 15 min on 16 vCPUs (AMD EPYC).", "r²SCAN+U single point (100 atoms, 16 k-points, spin-polarised, cell with vacuum): 11 min on 32 vCPUs (AMD EPYC).", "Together these used 43 vCPU-hours.", "These runs were for 4 cuts of its faces together."]}}